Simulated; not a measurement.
{"material": "amorphous Hf₇₃Al₂₇ oxynitride with 17% N", "nominal_atomic_percent": {"Al": 9.93, "Hf": 26.85, "N": 10.75, "O": 52.47}, "how_its_cells_were_made": "The learned potential PET-MAD-S 1.6 cooled 6 melts of about 100 atoms (starting temperature 4200 to 4500 K) at 92 to 99 K/ps, with its pressure corrected to DFT's, to 45% of their starting temperature, and then to 300 K in a few ps. VASP, in r²SCAN+rVV10 without spin, then relaxed each glass's atoms and volume at 0 K. Springs kept the hot anions from pairing. So fast a quench leaves more disorder than a real glass has, and the composition may really crystallise or unmix.", "cell": "Number 1 of 6. One cell's values scatter about the glass's.", "atoms_in_the_cell": {"Al": 10, "Hf": 26, "N": 10, "O": 52}, "structure": {"method": "A learned potential's quench, last relaxed in r²SCAN+rVV10 by our DFT code.", "cubic_cell_side_angstrom": 10.562, "positions_angstrom": {"Al": [[7.2, 3.85, 9.22], [8.42, 4.38, 6.57], [7.2, 6.07, 4.22], [9.75, 2.15, 9.25], [3.71, 6.42, 5.55], [3.49, 1.16, 1.85], [2.71, 6.58, 0.79], [4.97, 7.11, 2.94], [1.59, 3.57, 0.89], [8.0, 7.52, 7.04]], "Hf": [[10.43, 0.56, 4.88], [4.54, 9.26, 0.01], [4.9, 0.74, 4.86], [5.41, 6.7, 8.94], [0.61, 8.06, 5.62], [9.18, 3.94, 3.18], [1.28, 3.87, 5.99], [0.05, 8.05, 0.48], [2.42, 0.98, 7.19], [7.61, 9.63, 9.95], [4.35, 4.3, 3.64], [5.16, 9.5, 7.42], [9.47, 0.89, 1.91], [4.85, 1.61, 9.41], [9.85, 10.17, 7.76], [5.08, 3.54, 6.74], [2.87, 4.47, 8.78], [1.31, 0.46, 10.44], [7.63, 6.67, 0.83], [2.42, 8.96, 2.83], [7.51, 9.22, 4.29], [1.25, 5.59, 3.23], [1.88, 8.1, 8.31], [10.28, 5.43, 8.66], [4.97, 4.28, 0.5], [6.39, 1.54, 1.81]], "N": [[3.92, 8.35, 8.79], [4.88, 0.65, 0.74], [4.94, 2.78, 4.86], [5.35, 5.85, 4.58], [6.24, 8.0, 10.45], [1.4, 7.35, 1.93], [0.6, 9.33, 9.48], [2.68, 4.98, 4.7], [6.63, 5.37, 10.06], [5.87, 10.36, 9.09]], "O": [[1.96, 1.93, 1.54], [7.82, 7.39, 5.26], [3.57, 0.31, 3.4], [1.52, 5.27, 7.54], [0.21, 4.34, 1.92], [2.49, 7.52, 6.34], [8.09, 5.68, 2.62], [0.12, 6.84, 4.28], [8.41, 8.77, 8.27], [3.98, 7.78, 1.47], [8.66, 8.46, 0.83], [0.07, 7.33, 7.53], [0.13, 4.31, 4.45], [6.41, 2.71, 10.46], [6.31, 9.93, 5.76], [9.47, 9.22, 5.85], [3.87, 5.8, 10.1], [1.43, 1.82, 5.6], [4.9, 1.51, 7.28], [9.46, 6.37, 10.33], [10.12, 1.98, 3.49], [7.76, 0.32, 0.99], [2.89, 3.08, 7.27], [2.72, 4.93, 1.71], [4.29, 5.54, 7.23], [3.67, 10.26, 6.19], [1.57, 6.85, 9.89], [10.06, 3.94, 7.02], [7.03, 3.61, 7.39], [8.05, 2.62, 2.19], [4.94, 3.69, 8.83], [6.59, 7.88, 3.03], [1.22, 9.84, 6.98], [1.07, 4.19, 9.82], [6.21, 7.7, 7.38], [3.61, 7.73, 3.97], [8.72, 0.7, 9.07], [0.66, 1.39, 8.51], [10.35, 1.84, 0.32], [5.32, 5.54, 2.02], [6.34, 0.35, 3.45], [0.26, 10.02, 1.44], [2.75, 9.99, 1.05], [1.16, 9.54, 4.27], [8.43, 5.89, 7.54], [9.45, 1.1, 6.44], [8.95, 3.7, 9.3], [3.29, 3.16, 10.4], [8.01, 4.54, 4.88], [9.02, 10.23, 3.52], [4.74, 2.87, 2.11], [3.04, 0.61, 9.15]]}}, "density": {"method": "The volume that VASP's r²SCAN+rVV10 gave after the learned potential's quench.", "known_error": "It was 4% from the measured density (root mean square) in 45 oxide glasses and dense films.", "g_per_cm3": 8.29}, "thermal_conductivity": {"method": "Calculated by the harmonic theory of Allen and Feldman, in r²SCAN+rVV10 without spin, by our plane-wave PAW DFT code. That relaxed the cell's atoms again at its volume, to 0.003 eV/Å, and found its force constants by perturbation theory, at 500 eV and Γ. They were interpolated to 4×4×4 wavevectors, with the long-ranged forces of the Born charges. A mode's diffusivity sums its couplings to the others by the heat flux, and we gave that sum's delta function a Gaussian's standard deviation of 1.3 meV, which is four spacings of the lower half of the modes. The modes have Bose–Einstein statistics, and the structure is frozen at every temperature. Anharmonicity, the long free paths of sound waves, any electrons' heat and a film's interfaces are left out.", "known_error": "It usually reads low, and it failed its check on films. For about 55 bulk oxide glasses at room temperature, it gave a median 0.8 of the measured value, and 0.65 to 1.1 for eight in ten. About a quarter of those were measured as diffusivities, which we multiplied by our own heat capacities. For 19 oxide and nitride films the median was 0.8 too, but that range was 0.5 to 1.6, and it predicted the changes between one laboratory's films no better than assuming none. In–Zn and In–Ga–Zn oxides read 0.45 to 0.75, and no oxide of Hf or Zr could be checked. Other temperatures are nearly unchecked, and the cold values can be much lower still, as Si₃N₄'s was at 100 K.", "at_300_k_w_per_m_k": 0.808, "along_x_y_and_z_at_300_k_w_per_m_k": [0.803, 0.766, 0.855], "by_temperature_w_per_m_k": {"100 K": 0.367, "150 K": 0.519, "200 K": 0.643, "250 K": 0.738, "300 K": 0.808, "400 K": 0.899, "500 K": 0.951, "600 K": 0.982}}, "dielectric_response": {"method": "Perturbation theory in r²SCAN+rVV10 by our DFT code, on a shifted 2×2×2 mesh, with the ions' part from the harmonic modes at Γ. One soft mode can dominate that part in a cell.", "known_error": "These weren't themselves checked against measurements. In 356 oxide cells both constants were a median 2% above those of a method in VASP, whose static constant erred by about 25% against measured oxides. That one was 1.6 to 1.8 times too high for five of nine films with much La or Zr, and only 0.4 to 0.6 of the four highest measured constants, those of Nb₂O₅, SrTa₂O₆, LaLuO₃ and a bismuth borate.", "electronic_dielectric_constant": 4.41, "static_dielectric_constant": 18.1, "mean_born_charges_e": {"Al": 3.03, "Hf": 4.75, "N": -2.93, "O": -2.4}}, "run_times": ["r²SCAN+rVV10 relaxation, perturbation theory with a field and Allen–Feldman sums in our DFT code (98 atoms): 629 s on 16 vCPUs (AMD EPYC)."]}